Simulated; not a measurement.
{"formula": "K2Co2Cl7", "space_group": "P2_1", "property": "orbital make-up of the electronic states", "method": {"name": "r²SCAN+U+rVV10 (U = 2.3 eV on Co), with Löwdin's projections of the states", "program": "our DFT code", "known_error": "In our tests on eleven compounds of Cr to Ni, VASP's U, which acts on other orbitals than our DFT code's, gave the d states 1 to 9 points more of the valence edge, in one made the lowest empty state another band's, and moved the d states' centre up by up to 0.4 eV and the anion's p down by up to 0.6 in the five where those were compared, while another choice of orbitals often changes a share by 10 to 60% of itself."}, "notes": ["Our DFT code projects the states on free atoms' orbitals, made orthogonal by Löwdin's method, and our own script averages over energy, so counts and shares are approximate.", "A shell's centre is the mean energy of the middle 80% of its filled states, over all its element's atoms, and its marks are the means around their 10% and 90% points. Its count includes its share of the bonds, so a formally empty shell has one too.", "Energies are from the valence-band top, and states are counted down to −12 eV, or −17 for K 3p and Cl 3p. A shell may have gaps between its marks, so its centre is a mean and needn't be a level. Weight in a distant band can pull a mark far out, and the centre too.", "The U lowers the filled states of the shell that it acts on and raises the empty ones, so these figures depend on its size.", "The shares of the highest filled and the lowest empty state are means over any states that are degenerate with them. Those within 0.3 eV can differ, since a flatter band nearby can outweigh that state.", "The rest of the states lies in shells that aren't named, such as most elements' outer s, or in no orbital, as between the atoms. Most metals' empty p shells aren't projected on, so their neighbours' counts and shares take in part of that weight.", "The remaining notes are on the crystal's structure and ground state.", "A non-collinear magnetic order, of which none was calculated, may be lower.", "In our tests on five chlorides and bromides, the gap in r²SCAN with a U was up to 1.5 eV too narrow.", "r²SCAN+U+rVV10 can choose the wrong magnetic order, or give one to a crystal that really has none."], "caution": "The crystal's structure or ground state is in some doubt; see the notes after the results.", "values": {"filled_shells": {"K 3p": {"electrons_per_atom": 6.0, "centre_eV": -11.52, "lower_mark_eV": -11.6, "upper_mark_eV": -11.5}, "Co 3d": {"electrons_per_atom": 7.2, "centre_eV": -3.26, "lower_mark_eV": -5.0, "upper_mark_eV": -0.5}, "Cl 3p": {"electrons_per_atom": 5.6, "centre_eV": -1.71, "lower_mark_eV": -3.6, "upper_mark_eV": -0.5}}, "shares_within_0.3_eV_of_the_valence_band_top_percent": {"Cl 3p": 65, "Co 3d": 34, "the rest": 1}, "shares_within_0.3_eV_of_the_conduction_band_bottom_percent": {"Cl 3p": 72, "Co 3d": 27, "the rest": 1}, "shares_of_the_highest_filled_state_percent": {"Cl 3p": 61, "Co 3d": 38, "the rest": 1}, "shares_of_the_lowest_empty_state_percent": {"Cl 3p": 66, "Co 3d": 33, "the rest": 1}}, "structure": {"cell": {"a": 6.16, "b": 14.436, "c": 6.636, "beta": 94.02}, "sites": [["K", "2a", 0.2282, 0, 0.3338], ["K", "2a", 0.2714, 0.7156, 0.663], ["Co", "2a", 0.1081, 0.4688, 0.2009], ["Co", "2a", 0.3909, 0.2431, 0.807], ["Cl", "2a", 0.0685, 0.5974, 0.0123], ["Cl", "2a", 0.2269, 0.2101, 0.5048], ["Cl", "2a", 0.2289, 0.9203, 0.7564], ["Cl", "2a", 0.2411, 0.3489, 0.0157], ["Cl", "2a", 0.2697, 0.5028, 0.5048], ["Cl", "2a", 0.2772, 0.7954, 0.2381], ["Cl", "2a", 0.4434, 0.1143, 0.9927]], "relaxed_in": "r²SCAN+U+rVV10 (U = 2.3 eV on Co)", "starting_structure": "a calculated one from the Alexandria database"}, "ground_state": {"method": "r²SCAN+U+rVV10", "program": "our DFT code", "energy_above_hull_meV_per_atom": 119, "magnetic_order": "antiferromagnetic"}, "notes_on_the_results": {"notes": ["The highest energy at which K 3p holds most of the states is −11.44 eV, and the next band begins 6.25 eV above that.", "The remaining notes are on the crystal's structure and ground state.", "The crystal's relaxation began in space group P2_1/c with 22 atoms in the primitive cell, and didn't keep that symmetry.", "The electrons with a U may settle in several states, and this is the lowest that a search found in this cell."]}, "run_times": {"this_property": ["Our DFT code, r²SCAN+U+rVV10 single point with density of states (44 atoms, 36 k-points, 168-point k-mesh for the density of states, spin-polarised): 20 min on 16 vCPUs (Intel Xeon)."]}}